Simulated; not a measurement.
{"material": "HfO2 with C on 6.25% of the cation sites, stress-free", "series": ["HfO2 with 2 X on cation sites, in a cell of 32 formula units, stress-free: the element X changes", "Fluorite oxides with 2 C on cation sites, in a cell of 32 formula units, stress-free: the host changes", "HfO2 with n C on cation sites, in a cell of 32 formula units, stress-free: the number n changes"], "method": "Plane-wave PAW DFT in our DFT code, with static nuclei, in a neutral periodic cell of 32 formula units, Hf30C2O64. Structures were searched with the learned potential PET-MAD, which also proposed the steps, and relaxed on r²SCAN+rVV10's forces at the k-point (¼, ¼, ¼). Values in r²SCAN, PBEsol and LDA are each relaxed again in that functional, on its own lattice, and HSE06's are single points on the r²SCAN+rVV10 structures. Energies, gaps and charges are taken on four k-points that include Γ, after a search for lower electronic states, which also tries spin in the main method, and in the others if the gap is narrow. A gap is between the last filled and the first empty level there, a defect's included. The smooth cutoff is centred at 570 eV, or 510 eV in HSE06. The cell's edges are free and its angles held, but for the monoclinic phase's own. The polar phase's long axis is a, its polar and spacer layers alternate along b, and its polar axis is c. Space groups are those of the pure oxides. Each phase was tested for a plateau by relaxing its atoms further, towards 0.001 eV/Å, and then its cell if they moved, and any fall of over 0.5 meV per formula unit was kept. The cations are in one fixed quasi-random arrangement. Coordinations are Hoppe's effective ones, with their weighted bond lengths. The search for the tetragonal phase leans against forms in which Hf and Zr lose their eighth bond, and of two searches for a sevenfold phase, one that keeps it whole is preferred to one that half collapses. Two cells' levels are lined up by the mean electrostatic potential at their O atoms. There is no vibrational, surface or interface energy.", "known_errors": ["The checks against measurements give mean differences, for r²SCAN+rVV10 unless another method is named. Our marks were set beforehand. A value's is in brackets, and changes between compositions or stresses have to be within 50% of their size, with 80% going the right way.", "The polar phase's lattice constants, against measured ones of HfO2 with Ce, Y or Zr and of ZrO2: 0.6% off on 16 values (mark 1%). This met our marks.", "The HSE06 gap, against a film of Hf0.5Zr0.5O2: 6% too high on 1 value (mark 10%). This met our marks.", "The tetragonal phase's energy over the monoclinic's at 0 K, against the heats of that change in hot HfO2 and ZrO2: 28% too high on 2 values (mark 30%); the change is 98% off. This missed our marks.", "Whether the dopants with which one lab found a high remanent polarisation (Y, La, Sr, Ba, Nd, Sm and Er) favour polar over monoclinic HfO2, at 6.25%, more than those with a low one (Al, Ga, In, Mg, Co and Ni): 42 of 42 pairs go the right way. This met our marks. The order within either group wasn't tested.", "Which way HfO2's phases move with more Y, Sr, Ba, Mg or Ce, against experiment: 5 of 6 go the right way. This met our marks. The wrong one is Mg's.", "Other dopants weren't checked, nor the effects of vacancies or strain.", "VASP's r²SCAN+rVV10 differs by 6% on 23 energies (of 36 meV per formula unit on average).", "In undoped crystals, on 33 energies (of 47 meV per formula unit on average), the differences from the RPA are 6% for r²SCAN+rVV10, 33% for r²SCAN, 13% for PBEsol, 35% for LDA and 50% for HSE06.", "A doped cell's stress-free phases are searched twice, the second time harder. So a lower form may remain.", "Another quasi-random arrangement of the dopants changed 84 energies between phases by 24% on average, and 28 meV per formula unit at most."], "doubts": ["Some of these results are doubtful; see the notes after them."], "energy_over_the_polar_phase_meV_per_formula_unit": {"monoclinic (P2₁/c)": {"r²SCAN+rVV10": -47.1, "r²SCAN": -64.4, "PBEsol": -62.3, "LDA": -50.9, "HSE06": -75.7, "methods_agree_on_the_sign": "yes"}, "antipolar orthorhombic (Pbca)": {"r²SCAN+rVV10": -9.4, "r²SCAN": -6.5, "PBEsol": -7.2, "LDA": -8.7, "HSE06": -4.3, "methods_agree_on_the_sign": "yes"}, "tetragonal (P4₂/nmc)": {"r²SCAN+rVV10": 24.3, "r²SCAN": 23.8, "PBEsol": 26.1, "LDA": 24.5, "HSE06": 21.4, "methods_agree_on_the_sign": "yes"}}, "lowest_of_these": {"r²SCAN+rVV10": "monoclinic", "r²SCAN": "monoclinic", "PBEsol": "monoclinic", "LDA": "monoclinic", "HSE06": "monoclinic"}, "r²SCAN+rVV10_over_the_polar_phase_in_two_other_quasi_random_arrangements_searched_once_meV_per_formula_unit": [{"monoclinic": -39.1, "antipolar": -11.5, "tetragonal": 2.9, "Pbcn": 56.9}, {"monoclinic": -43.7, "antipolar": -7.4, "tetragonal": 19.1}], "changes": {"from": "HfO2, stress-free", "the monoclinic (P2₁/c) phase's energy over the polar phase's, in meV per formula unit": {"r²SCAN+rVV10": -2.9, "r²SCAN": -2.7, "PBEsol": -1.5, "LDA": -1.3, "HSE06": -6.4, "methods_agree_on_the_sign": "too close to tell"}, "the antipolar orthorhombic (Pbca) phase's energy over the polar phase's, in meV per formula unit": {"r²SCAN+rVV10": 10.4, "r²SCAN": 9.5, "PBEsol": 9.5, "LDA": 9.9, "HSE06": 9.1, "methods_agree_on_the_sign": "yes"}, "the tetragonal (P4₂/nmc) phase's energy over the polar phase's, in meV per formula unit": {"r²SCAN+rVV10": -57.0, "r²SCAN": -58.9, "PBEsol": -49.2, "LDA": -43.8, "HSE06": -55.8, "methods_agree_on_the_sign": "yes"}, "the polar phase's gap, in eV": {"r²SCAN+rVV10": -0.54, "r²SCAN": -0.49, "PBEsol": -0.51, "LDA": -0.58, "HSE06": -0.53, "methods_agree_on_the_sign": "yes"}, "the polar phase's last filled and first empty levels, in eV": {"HSE06": [0.21, -0.32]}}, "phases": {"polar orthorhombic (Pca2₁)": {"search": "PET-MAD relaxed 51 starts, of which 51 kept this phase, and r²SCAN+rVV10 refined 2.", "r²SCAN+rVV10": {"a_b_c_A": [5.225, 5.029, 5.045], "volume_per_cation_site_A3": 33.14, "by_element": {"C": {"coordination": 3.0, "bond_A": 1.289, "bader_charge_e": 2.36}, "Hf": {"coordination": 6.6, "bond_A": 2.126, "bader_charge_e": 2.73}, "O": {"coordination": 3.1, "bond_A": 2.043, "bader_charge_e": -1.35}}, "mean_anion_shifts_from_fluorite_A": {"tetragonal_along_a": 0.344, "polar_along_c": 0.262, "antipolar_along_c": 0.276}, "rms_shift_from_the_pure_phase_A": 0.23}, "r²SCAN": {"a_b_c_A": [5.242, 5.042, 5.059]}, "PBEsol": {"a_b_c_A": [5.223, 5.03, 5.044]}, "LDA": {"a_b_c_A": [5.174, 4.988, 4.999]}, "gap_eV": {"r²SCAN+rVV10": 4.44, "r²SCAN": 4.49, "PBEsol": 3.87, "LDA": 3.79, "HSE06": 5.61}}, "monoclinic (P2₁/c)": {"search": "PET-MAD relaxed 51 starts, of which 51 kept this phase, and r²SCAN+rVV10 refined 2.", "r²SCAN+rVV10": {"a_b_c_A": [5.291, 5.126, 5.137], "angles_deg": [90.0, 90.0, 99.4], "volume_per_cation_site_A3": 34.36, "by_element": {"C": {"coordination": 3.0, "bond_A": 1.284, "bader_charge_e": 2.39}, "Hf": {"coordination": 6.6, "bond_A": 2.123, "bader_charge_e": 2.72}, "O": {"coordination": 3.1, "bond_A": 2.041, "bader_charge_e": -1.35}}}, "r²SCAN": {"a_b_c_A": [5.306, 5.143, 5.148], "angles_deg": [90.0, 90.0, 99.5]}, "PBEsol": {"a_b_c_A": [5.289, 5.128, 5.14], "angles_deg": [90.0, 90.0, 99.6]}, "LDA": {"a_b_c_A": [5.242, 5.082, 5.098], "angles_deg": [90.0, 90.0, 99.7]}, "gap_eV": {"r²SCAN+rVV10": 4.59, "r²SCAN": 4.63, "PBEsol": 4.02, "LDA": 3.94, "HSE06": 5.75}, "last_filled_and_first_empty_levels'_shifts_from_the_polar_phase_eV": {"HSE06": [-0.05, 0.08]}}, "antipolar orthorhombic (Pbca)": {"search": "PET-MAD relaxed 51 starts, of which 51 kept this phase, and r²SCAN+rVV10 refined 2.", "r²SCAN+rVV10": {"a_b_c_A": [5.208, 5.006, 5.056], "volume_per_cation_site_A3": 32.96, "by_element": {"C": {"coordination": 3.0, "bond_A": 1.289, "bader_charge_e": 2.36}, "Hf": {"coordination": 6.7, "bond_A": 2.128, "bader_charge_e": 2.73}, "O": {"coordination": 3.1, "bond_A": 2.044, "bader_charge_e": -1.35}}}, "r²SCAN": {"a_b_c_A": [5.22, 5.022, 5.07]}, "PBEsol": {"a_b_c_A": [5.207, 5.008, 5.055]}, "LDA": {"a_b_c_A": [5.164, 4.964, 5.01]}, "gap_eV": {"r²SCAN+rVV10": 4.35, "r²SCAN": 4.39, "PBEsol": 3.79, "LDA": 3.73, "HSE06": 5.53}, "last_filled_and_first_empty_levels'_shifts_from_the_polar_phase_eV": {"HSE06": [-0.05, -0.14]}}, "tetragonal (P4₂/nmc)": {"search": "PET-MAD relaxed 67 starts, of which 56 kept this phase, and r²SCAN+rVV10 refined 5.", "r²SCAN+rVV10": {"a_b_c_A": [5.182, 5.043, 5.08], "volume_per_cation_site_A3": 33.19, "by_element": {"C": {"coordination": 3.0, "bond_A": 1.291, "bader_charge_e": 2.36}, "Hf": {"coordination": 6.4, "bond_A": 2.12, "bader_charge_e": 2.73}, "O": {"coordination": 3.1, "bond_A": 2.042, "bader_charge_e": -1.36}}, "rms_shift_from_the_pure_phase_A": 0.4, "share_of_Hf_and_Zr_with_eight_bonds_of_those_that_vacancies_allow": 0.3}, "r²SCAN": {"a_b_c_A": [5.206, 5.058, 5.09]}, "PBEsol": {"a_b_c_A": [5.174, 5.044, 5.083]}, "LDA": {"a_b_c_A": [5.104, 4.998, 5.052]}, "gap_eV": {"r²SCAN+rVV10": 4.57, "r²SCAN": 4.62, "PBEsol": 4.02, "LDA": 4.01, "HSE06": 5.75}, "last_filled_and_first_empty_levels'_shifts_from_the_polar_phase_eV": {"HSE06": [-0.07, 0.06]}}, "non-polar orthorhombic (Pbcn)": {"search": "PET-MAD relaxed 51 starts, of which 50 kept this phase, and r²SCAN+rVV10 refined 2.", "not_found": "In r²SCAN+rVV10 it relaxed to a structure nearer to the tetragonal phase. It ended 0.43 Å rms from the pure tetragonal phase, with 10 atoms over 0.7 Å from its sites, and 17% of the way to the antipolar phase. That end lies at +27.2 meV per formula unit from the polar phase."}}, "r²SCAN+rVV10_structure_of_the_polar_phase": {"cell_A": [[10.45, 0.0, 0.0], [0.0, 10.059, 0.0], [0.0, 0.0, 10.089]], "fractional_positions": {"C": "0.0565 0.9024 0.0128; 0.1934 0.4008 0.2600", "Hf": "0.0163 0.0144 0.4984; 0.9740 0.2309 0.2425; 0.9842 0.2474 0.7553; 0.0209 0.5288 0.9970; 0.0111 0.5159 0.4960; 0.9862 0.7385 0.2549; 0.9889 0.7474 0.7399; 0.2347 0.0252 0.2439; 0.2329 0.0196 0.7483; 0.2559 0.2462 0.9912; 0.2699 0.2435 0.5040; 0.2348 0.5167 0.7473; 0.2764 0.7339 0.0112; 0.2642 0.7431 0.4885; 0.5130 0.0184 0.0011; 0.5182 0.0152 0.5013; 0.4890 0.2513 0.2561; 0.4857 0.2522 0.7521; 0.5174 0.5163 0.9965; 0.5138 0.5208 0.4968; 0.4822 0.7471 0.2538; 0.4793 0.7516 0.7478; 0.7331 0.0158 0.2438; 0.7353 0.0204 0.7504; 0.7686 0.2465 0.9993; 0.7696 0.2520 0.5006; 0.7343 0.5144 0.2493; 0.7331 0.5193 0.7517; 0.7625 0.7519 0.0083; 0.7645 0.7520 0.4998", "O": "0.1356 0.1655 0.1311; 0.1147 0.1489 0.3740; 0.1373 0.1437 0.6185; 0.1302 0.1661 0.8619; 0.0858 0.4191 0.1977; 0.1887 0.4055 0.3888; 0.0766 0.4093 0.6617; 0.1836 0.4253 0.9314; 0.1196 0.6699 0.1154; 0.1099 0.6493 0.3820; 0.1326 0.6499 0.6227; 0.1202 0.6559 0.8679; 0.0579 0.9175 0.1401; 0.1736 0.9094 0.4064; 0.0687 0.9170 0.6790; 0.1647 0.9177 0.9502; 0.3817 0.1291 0.1258; 0.3643 0.1143 0.3741; 0.3834 0.1137 0.6257; 0.3655 0.1085 0.8766; 0.2933 0.3651 0.1984; 0.4354 0.3444 0.4371; 0.3178 0.3471 0.6781; 0.4299 0.3466 0.9335; 0.3978 0.6246 0.1177; 0.3764 0.6180 0.3787; 0.3799 0.6122 0.6250; 0.3703 0.6091 0.8721; 0.3170 0.8557 0.1751; 0.4288 0.8553 0.4282; 0.3129 0.8489 0.6753; 0.4239 0.8532 0.9233; 0.6281 0.1569 0.1248; 0.6175 0.1524 0.3739; 0.6345 0.1569 0.6258; 0.6114 0.1507 0.8764; 0.5619 0.4188 0.1808; 0.6815 0.4170 0.4273; 0.5666 0.4217 0.6848; 0.6856 0.4203 0.9289; 0.6386 0.6498 0.1249; 0.6212 0.6560 0.3744; 0.6321 0.6538 0.6247; 0.6165 0.6581 0.8758; 0.5661 0.9176 0.1771; 0.6834 0.9203 0.4325; 0.5664 0.9194 0.6799; 0.6880 0.9205 0.9337; 0.8686 0.1118 0.1253; 0.8676 0.1090 0.3737; 0.8859 0.1150 0.6216; 0.8554 0.1311 0.8631; 0.8251 0.3526 0.1759; 0.9344 0.3462 0.4222; 0.8204 0.3564 0.6735; 0.9364 0.3579 0.9282; 0.8846 0.6074 0.1279; 0.8648 0.6123 0.3746; 0.8845 0.6135 0.6228; 0.8709 0.6303 0.8768; 0.8162 0.8416 0.1873; 0.9315 0.8465 0.4323; 0.8194 0.8485 0.6864; 0.9591 0.8605 0.9493"}}, "notes_on_the_results": {"doubts": ["The cell that is listed as tetragonal is so only on average. It has distorted with the cell's own period, and only 30% of the Hf and Zr that could have eight bonds keep them. An undistorted tetragonal phase would lie higher."]}, "run_times": ["one phase's search with PET-MAD, and its r²SCAN+rVV10 relaxations in our DFT code, 20 runs (96 atoms): 171 to 839 s each on 8 vCPUs (AMD EPYC, Intel Xeon).", "tighter r²SCAN+rVV10 relaxations of the phases in our DFT code, 13 runs (96 atoms): 63 to 390 s each on 8 vCPUs (AMD EPYC, Intel Xeon).", "r²SCAN+rVV10 single points in our DFT code, with a search for lower electronic states and Bader charges (96 atoms): 2,699 s on 8 vCPUs (Intel Xeon).", "the phases, bands and saddle relaxed again in r²SCAN, in our DFT code, with steps from PET-MAD (96 atoms): 2,897 s on 8 vCPUs (Intel Xeon).", "tighter r²SCAN relaxations of the phases in our DFT code (96 atoms): 301 s on 8 vCPUs (Intel Xeon).", "r²SCAN single points in our DFT code, with a search for lower electronic states (96 atoms): 1,011 s on 8 vCPUs (Intel Xeon).", "the phases, bands and saddle relaxed again in PBEsol, in our DFT code, with steps from PET-MAD (96 atoms): 5,121 s on 8 vCPUs (AMD EPYC).", "tighter PBEsol relaxations of the phases in our DFT code (96 atoms): 646 s on 8 vCPUs (Intel Xeon).", "PBEsol single points in our DFT code, with a search for lower electronic states (96 atoms): 264 s on 8 vCPUs (Intel Xeon).", "the phases, bands and saddle relaxed again in LDA, in our DFT code, with steps from PET-MAD (96 atoms): 6,873 s on 8 vCPUs (Intel Xeon).", "tighter LDA relaxations of the phases in our DFT code (96 atoms): 261 s on 8 vCPUs (Intel Xeon).", "LDA single points in our DFT code, with a search for lower electronic states (96 atoms): 472 s on 8 vCPUs (Intel Xeon).", "HSE06 single points in our DFT code, with a search for lower electronic states (96 atoms): 8,335 s on 16 vCPUs (Intel Xeon).", "r²SCAN+rVV10 single points in our DFT code, with a search for lower electronic states, 2 runs (96 atoms): 215 to 879 s each on 8 vCPUs (AMD EPYC, Intel Xeon)."]}